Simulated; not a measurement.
{"formula": "Cs4Ge(P2Se6)2", "space_group": "Pca2_1", "property": "relaxed structure and ground state", "method": {"name": "AM05", "program": "VASP 6.6.1", "in_general": "The crystal is relaxed with density functional theory in VASP, a plane-wave PAW code, using AM05, a GGA functional, with spin. DFT starts from a learned potential's guess (PET-MAD or PET-OMat) where that lies near the starting structure, and from the starting structure too where the guess goes far. A few collinear magnetic orders are tried wherever a moment survives, and the relaxation keeps the starting symmetry unless such an order lowers it. All this is at 0 K, for perfectly ordered crystals, without zero-point energy, spin–orbit coupling, a Hubbard U or long-range dispersion forces. VASP gives the energies, forces and stresses, and our own optimiser moves the atoms and the cell, with the stress corrected for the finite cutoff."}, "structure": {"cell": {"a": 15.416, "b": 7.668, "c": 25.217}, "sites": [["Cs", "4a", 0.0476, 0.2122, 0], ["Cs", "4a", 0.1249, 0.3065, 0.3977], ["Cs", "4a", 0.1733, 0.7236, 0.1188], ["Cs", "4a", 0.175, 0.696, 0.7698], ["Ge", "4a", 0.0692, 0.1629, 0.6922], ["P", "4a", 0.0462, 0.7454, 0.3014], ["P", "4a", 0.089, 0.2001, 0.8353], ["P", "4a", 0.0936, 0.3562, 0.5636], ["P", "4a", 0.1911, 0.1397, 0.581], ["Se", "4a", 0.0128, 0.7392, 0.0168], ["Se", "4a", 0.0532, 0.9566, 0.2366], ["Se", "4a", 0.0504, 0.494, 0.2638], ["Se", "4a", 0.0489, 0.4352, 0.6481], ["Se", "4a", 0.1015, 0.949, 0.6269], ["Se", "4a", 0.0895, 0.9538, 0.8748], ["Se", "4a", 0.1273, 0.4242, 0.8807], ["Se", "4a", 0.1399, 0.804, 0.3609], ["Se", "4a", 0.2104, 0.2309, 0.1343], ["Se", "4a", 0.1607, 0.5778, 0.5314], ["Se", "4a", 0.176, 0.2028, 0.7594], ["Se", "4a", 0.2272, 1.0153, 0.5086]], "relaxed_in": "AM05", "starting_structure": "a measured one from the Crystallography Open Database", "before_relaxation": {"space_group": "Pca2_1", "cell": {"a": 14.327, "b": 7.62, "c": 24.63}, "sites": [["Cs", "4a", 0.0363, 0.2344, 0], ["Cs", "4a", 0.1244, 0.2697, 0.3919], ["Cs", "4a", 0.1746, 0.6824, 0.1248], ["Cs", "4a", 0.1786, 0.7171, 0.7658], ["Ge", "4a", 0.0769, 0.171, 0.6918], ["P", "4a", 0.0463, 0.7279, 0.3031], ["P", "4a", 0.0986, 0.227, 0.8364], ["P", "4a", 0.107, 0.3333, 0.557], ["P", "4a", 0.2048, 0.1121, 0.5775], ["Se", "4a", 0.016, 0.7567, 0.0166], ["Se", "4a", 0.0549, 0.942, 0.2383], ["Se", "4a", 0.0585, 0.4813, 0.2611], ["Se", "4a", 0.0685, 0.4373, 0.6419], ["Se", "4a", 0.1035, 0.9426, 0.6289], ["Se", "4a", 0.1048, 0.9812, 0.8769], ["Se", "4a", 0.1333, 0.4567, 0.8819], ["Se", "4a", 0.1405, 0.7816, 0.3674], ["Se", "4a", 0.1859, 0.1972, 0.1306], ["Se", "4a", 0.1874, 0.5293, 0.5173], ["Se", "4a", 0.1914, 0.2223, 0.7592], ["Se", "4a", 0.2369, 0.982, 0.5041]]}}, "values": {"volume_Å3_per_atom": 35.49, "density_g_per_cm3": 3.73, "formation_energy_eV_per_atom": -0.584, "band_gap_eV": 1.63, "least_direct_gap_eV": 1.64, "magnetic_order": "none"}, "measured": ["The calculation began from the structure of COD 4119043 (Morris et al., Journal of the American Chemical Society, 2012, doi:10.1021/ja309386e)."], "notes_on_the_results": {"notes": ["Relaxed Cs₄Ge(P₂Se₆)₂: space group Pca2_1, 84 atoms in the primitive cell, 35.49 Å³ per atom, 3.73 g/cm³", "Neighbours: Cs1 has 8 Se at 3.63 to 4.22 Å [2 more Se at 4.55 to 4.59 Å]. Cs2 has 9 Se at 3.69 to 4.42 Å [1 more Se at 4.71 Å]. Cs3 has 8 Se at 3.56 to 3.95 Å [1 more Se at 4.48 Å]. Cs4 has 10 Se at 3.56 to 4.51 Å, 1 Ge at 4.39 Å and 1 Cs at 4.47 Å [1 more Se at 4.72 Å]. Ge has 4 Se (3 at 2.38 and 1 at 2.39 Å) [GeSe₄ tetrahedron, angles 103 to 117°]. P1, P2, P3 and P4 have 3 Se at 2.13 to 2.34 Å and 1 P at 2.28 to 2.29 Å. Se1 has 1 P at 2.15 Å and 4 Cs (1 at 3.57, 2 at 3.69 and 1 at 4.10 Å). Se2 has 1 P at 2.30 Å, 1 Ge at 2.38 Å (P–Se–Ge 91°) and 1 Cs at 3.93 Å. Se3 has 1 P at 2.15 Å and 4 Cs (2 at 3.77 to 3.84 and 2 at 4.48 to 4.51 Å). Se4 and Se11 have 1 P at 2.32 to 2.34 Å, 1 Ge at 2.38 to 2.39 Å (P–Se–Ge 99 to 101°) and 2 Cs at 3.71 to 4.15 Å. Se5 has 1 P at 2.32 Å, 1 Ge at 2.38 Å (P–Se–Ge 92°) and 3 Cs (1 at 3.88, 1 at 4.13 and 1 at 4.25 Å). Se6, Se8, Se9, Se10 and Se12 have 1 P at 2.13 to 2.15 Å and 3 Cs at 3.56 to 4.22 Å. Se7 has 1 P at 2.15 Å and 4 Cs (3 at 3.56 to 3.95 and 1 at 4.42 Å). The shortest Cs–P distance is 3.93 Å.", "DFT ends in this structure from a learned potential's guess, which lay near the starting structure.", "Formation energy: −0.584 eV per atom, from bcc Cs (space group Im-3m), Ge (space group Fd-3m), black P (space group Cmce; measured enthalpies usually start from red P or else from white P, which lies higher) and trigonal Se (space group P3_121).", "Magnetism: no moments survive from a start with parallel spins.", "Band gap (AM05): 1.63 eV, indirect, from Γ to a point near k = (0, 0.2, 0). At their nearest, the two edges' k-points lie 0.16 Å⁻¹ apart. The least direct gap is 1.64 eV, at a point near k = (0, 0.1, 0). Here k is in the reciprocal axes of the conventional cell."]}, "run_times": {"this_calculation": ["The learned potential PET-MAD, first guess at the structure, which DFT may not use (84 atoms): 18 s on 4 vCPUs (Intel Xeon).", "VASP, AM05 single point (84 atoms, 4 k-points, spin-polarised, light settings): 8.7 h on 32 vCPUs (AMD EPYC).", "The learned potential PET-OMat, finite-difference Hessian to precondition DFT's relaxation, 3 runs (84 atoms): 22 to 39 s each on 4 vCPUs, summing to 98 s.", "VASP, AM05 relaxation, 3 runs (84 atoms): from 1.9 h (4 k-points, 6 steps) to 2.7 h (8 k-points, 3 steps) on 32 vCPUs (Intel Xeon), summing to 6.9 h.", "VASP, AM05 single point with band energies (84 atoms, 6 k-points, bands at 63 k-points): 2.1 h on 32 vCPUs (Intel Xeon).", "Together these used 567 vCPU-hours."]}}